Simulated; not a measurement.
{"formula": "Li3NbO4", "space_group": "I-43m", "property": "barrier to an ion's migration", "of": {"ion": "Li", "charge": 1, "mechanism": "vacancy", "path": "the easiest"}, "method": {"name": "HSE06 in a supercell, on paths from nudged elastic bands in the learned potential PET-MAD", "program": "The DFT code, with UPET 0.3.1 and ASE 3.30 for the paths", "known_error": "In our tests on 21 barriers of charged defects in insulators, nearly all of them vacancies, HSE06 missed the measured one by 0.16 eV on average and was too low in 17, where r²SCAN missed by 0.13 eV."}, "notes": ["The barrier is the least energy, above the lowest form of one isolated vacancy, at which the hops that were found join into an endless path. The energy to make the vacancy, its binding to other defects, and zero-point motion are left out.", "The supercell has 64 atoms and repeats every 8.4 Å, with the crystal's lattice held. The vacancy is made by removing Li⁺, against a uniform background charge, so no polaron goes with it. The lattice is r²SCAN's, and HSE06's own could give another barrier. The potential has no notion of charge, so its own energies may be those of another charge.", "The potential's own values and the size corrections come from structures that the learned potential PET-MAD relaxed and DFT didn't. The potential was trained on r²SCAN, and has no notion of charge.", "Each energy has its own size correction, for the strain between the defect and its periodic copies, which the potential finds in a cell of 256 atoms.", "HSE06 samples the supercell's whole zone with one special k-point.", "Fixed settings of the search for hops, unless a run says otherwise: BFGS relaxes the defect's forms to 0.015 eV/Å or for 150 steps, whichever comes first. A band starts with 5 to 9 images between its ends, and has springs of 1 eV/Å² and the improved tangent. FIRE moves it to 0.3 eV/Å or for 25 steps, and then, with its top image climbing and looser limits for the others, to 0.04 eV/Å or for 80 steps. A band that passes a resting place is split there. A top image that hasn't settled is then moved on its own, by BFGS. A hop is given up if its ends relax to other places, if over 0.12 eV/Å is left on its top image, or if an atom jumps over 2.2 Å between images. In a larger cell BFGS relaxes each form and saddle to 0.01 eV/Å or for 110 steps, with a saddle kept from moving along its band. Any band still running 120 minutes into the search is stopped, and so is any relaxation at 180 minutes.", "Fixed settings of DFT's correction of a hop: it takes up to 10 quasi-Newton steps, which start from the potential's force constants and move no atom over 0.2 Å. They end once the next is predicted to change the energy by under 0.02 eV, or 0.06 after the last that is allowed, and that change is added. A saddle whose first forces reach 0.15 eV/Å (rms) is also tested by a step off it, if any step is left. HSE06 takes its own such steps after the semilocal functional's, from that one's geometry and force constants wherever it has settled the cell.", "The remaining notes are on the crystal's structure and ground state.", "In a wide-gap oxide of Ti, V, Nb, Ta, Mo or W, the gap in r²SCAN is typically 0 to 15% below the measured edge of absorption, by our tests."], "caution": "Some of these results are doubtful; see the notes after them.", "values": {"barrier_eV": 0.5, "path_crosses_the_crystal": "in all three directions", "hops_calculated_in_DFT": [{"between": "two Li sites", "length_Å": 2.89, "saddle_above_the_lowest_form_eV": 0.5}], "neighbours_of_the_moving_ion": {"at_the_limiting_saddle": "3 O at 1.80 to 2.09 Å, 1 more O at 2.13 Å and 2 Li at 2.27 Å", "nearest_other_atom_there": "Nb at 3.01 Å", "nearest_O_there_had_they_not_moved": "1.65 to 2.15 Å", "nearest_O_when_it_is_on_its_lattice_site": "6 at 2.04 to 2.36 Å"}, "size_correction_in_the_barrier_eV": 0.01, "by_the_learned_potential_alone": {"barrier_eV": 0.54, "energies_along_the_limiting_hop_without_size_correction_eV": [0.0, 0.2, 0.46, 0.54, 0.45, 0.19, 0.0], "limiting_hop_bows_by_Å": 0.5}}, "structure": {"cell": {"a": 8.397}, "sites": [["Li", "24g", 0.121, 0.121, 0.3938], ["Nb", "8c", 0.3594, 0.3594, 0.3594], ["O", "8c", 0.1134, 0.1134, 0.1134], ["O", "24g", 0.1229, 0.1229, 0.6373]], "relaxed_in": "r²SCAN", "starting_structure": "a measured one from the Crystallography Open Database"}, "ground_state": {"method": "r²SCAN", "program": "dft", "energy_above_hull_meV_per_atom": 0, "magnetic_order": "none"}, "notes_on_the_results": {"notes": ["For comparison, r²SCAN by the DFT code puts the limiting saddle 0.54 eV above the same form of the vacancy, with the same correction for the cell's size, where HSE06 has 0.50. The semilocal functional's forces were already small for the vacancy, which it left as the potential had relaxed it.", "On the vacancy as the potential had relaxed it, HSE06 found forces of 0.27 eV/Å (rms), and took 1 step, which moved atoms by up to 0.02 Å. On the saddle as r²SCAN had relaxed it, HSE06 found forces of 0.32 eV/Å (rms), and took 1 step, which moved atoms by up to 0.04 Å.", "In the supercell the potential has 0.54 eV for the saddle that limits its own easiest path, and on the same structures, with no atom moved, a second potential, PET-OMat, has 0.53 eV.", "The search follows a limited number of forms and hops, and can miss a lower path. Of 4 candidate hops, 3 were followed to a saddle."]}, "run_times": {"this_property": ["HSE06 single point, 6 runs: from 24 s to 46 s (both of those: 63 atoms, 1 k-point, charged cell) on 16 vCPUs, summing to 3.5 min.", "r²SCAN single point, 4 runs: from 8 s (32 atoms, 3×3×3 k-mesh) to 16 s (63 atoms, 1 k-point, charged cell) on 4 vCPUs (AMD EPYC), summing to 52 s.", "The learned potential PET-MAD, relaxations and nudged elastic bands for a vacancy's hops (63 atoms, at least 3 paths, minima and saddles relaxed again with 255 atoms): 1.8 min on 16 vCPUs (AMD EPYC).", "The learned potential PET-MAD, finite-difference Hessian to precondition DFT's steps, 2 runs (63 atoms): 43 to 44 s each on 4 vCPUs (Intel Xeon).", "Together these used 94 vCPU-minutes."]}}